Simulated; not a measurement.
{"fragment": "CH2CH", "formula": "C2H3", "face": "Mo(111)", "about": "Part of a network of reactions for the thermal atomic layer deposition of Mo on itself. The slab was cut from the crystal at rev-vdW-DF2's lattice (a = 3.149 Å), and is 9.7 Å thick, with its lowest 50% of atoms held. In rev-vdW-DF2 its surface energy is 8% above that of the lowest face that was tried, (110). In rev-vdW-DF2's tests of this slab with Cl, CO and an adatom, a finer k-mesh than the energies' moved an energy of adsorption by up to 0.03 eV (1.5%), a wider cell (where the site was the same) by 0.010 eV (0.6%), and more held layers by 0.06 eV (3.7%), where the percentages are of those energies' mean size.", "method": "Plane-wave PAW DFT. rev-vdW-DF2 made the structures and vibrations, from starts that learned potentials proposed, and r²SCAN+rVV10, optB88-vdW and RPBE are single points on those structures. optB88-vdW is close kin to rev-vdW-DF2, so their agreement shows little, and RPBE has no dispersion, so it binds large fragments too weakly. A star marks what is adsorbed. Each fragment is alone in its cell on a clean face, where a film that grows is crowded and rough. Energies are electronic, with no zero-point energy unless they say so. The slab is Mo84, with its lowest 42 atoms held, in a cell of 1.20 nm² by 25 Å, with a dipole correction. Its k-mesh is 2×2 shifted for structures and 3×3 shifted for energies, which are extrapolated from a Gaussian smearing of 0.2 eV. Each energy had a search for lower electronic states. rev-vdW-DF2's also tested for a magnet, and the other methods have spin only where it found one. Free molecules and solids were relaxed in rev-vdW-DF2 too, in cells and meshes of their own, and each method has one cutoff for them and the slab. Atoms count as bonded within 1.22 times the sum of their covalent radii plus 0.1 Å, and hollows of different stacking aren't told apart. Wavenumbers are with the slab held still, so by the reduced mass the stretch of a bond to one of its atoms is too low, by up to about half where that atom is much the lighter.", "search": "The learned potential PET-MAD relaxed 40 starts, which were made by docking it at random sites. It then tried 16 changes to the lowest. Another learned potential relaxed 96 more starts. DFT relaxed 5 of the proposed structures.", "known_errors": ["Against 9 binding energies of H, O and small molecules on Ru, Rh and Ir, derived from measurements, the mean absolute error was 0.33 eV (29% of the mean size) in rev-vdW-DF2, 0.49 (43%) in r²SCAN+rVV10, 0.33 (29%) in optB88-vdW and 0.29 (25%) in RPBE. In rev-vdW-DF2, all of them were too strong. RPBE's error is mostly that of NH₃ and two alkanes, which it binds too weakly or not at all. In rev-vdW-DF2, 7 differences between them of over 0.2 eV (0.61 on average) were 25% off, and 100% had the right sign. So rev-vdW-DF2 missed our pass mark (0.2 eV and 25%, with differences under 50% off and 85% right in sign). Trends between faces are barely tested. No measured case had a halogen, a precursor or a large ligand, or was on Mo or a compound.", "A random 75 early fragments were searched again, about three times as hard and from another seed. In rev-vdW-DF2 that found a state over 0.1 eV lower (3% of a mean formation energy) in 6 of them, by at most 0.8 eV. The larger ones among them had had about 50 to 65 starts on PET-MAD, where later ones have 112."], "formation_energy_eV": {"reaction": "2 CH4(g) → CH2CH* + 2.5 H2(g)", "rev-vdW-DF2": 1.28, "r²SCAN+rVV10": 1.38, "optB88-vdW": 1.31, "RPBE": 2.02, "range": "0.74 eV, 49% of their mean size (0.10 eV without RPBE)", "signs": "agree"}, "in_rev-vdW-DF2": {"bonded": "C to 2 Mo (×2); H to 1 Mo", "bonds_to_the_slab_Å": {"C1–Mo(s)": [2.13, 2.24], "C3–Mo(s)": [2.33, 2.34], "H5–Mo(s)": [2.15]}, "own_bonds_Å": {"C1–H2": 1.11, "C1–C3": 1.44, "C3–H4": 1.1, "C3–H5": 1.14}, "bader_charge_e": -0.87, "bader_charges_e": {"C1": -0.53, "H2": 0.01, "C3": -0.35, "H4": 0.02, "H5": -0.02}, "work_function_eV": {"clean": 4.27, "with_it": 4.19}, "d_band_centre_of_the_bonded_atoms_when_clean_eV": -0.13, "largest_move_of_a_slab_atom_Å": 0.11, "wavenumbers_cm-1": "152 260 285 377 474 619 732 884 967 1137 1141 1339 2548 2907 2941", "poses_and_their_eV_above_it_on_the_structures_mesh": [["C to 2 Mo (×2); H to 1 Mo", 0.0], ["C to 4 Mo (×2); H to 1 Mo", 0.17], ["C to 3 Mo; H to 1 Mo; C to 1 Mo", 0.17], ["C to 4 Mo; H to 1 Mo (×2); C to 3 Mo", 0.25], ["C to 3 Mo; C to 1 Mo; H to 1 Mo", 0.26]], "structure_Å": "C1 0.00 0.00 1.41; H2 0.63 -0.67 2.03; C3 -1.43 -0.18 1.54; H4 -1.79 -0.96 2.23; H5 -2.02 0.79 1.63; Mo(s) -0.68 -0.57 -0.64; Mo(s) 1.02 1.35 0.11; Mo(s) -3.23 -0.07 0.07"}, "run_times": ["a search for a fragment's poses with the learned potential PET-MAD (89 atoms): 166 s on 16 vCPUs (AMD EPYC).", "relaxations with a learned potential, and not DFT (89 atoms): 10 s on one shared H100.", "rev-vdW-DF2 relaxation of a slab, 6 runs (84 to 89 atoms): 71 to 324 s each on 16 vCPUs (AMD EPYC, Intel Xeon).", "rev-vdW-DF2 single point on a slab, with a search for lower electronic states, 3 runs (84 to 89 atoms): 55 to 929 s each on 16 vCPUs (AMD EPYC, Intel Xeon).", "r²SCAN+rVV10 single point on a slab, with a search for lower electronic states, 2 runs (84 to 89 atoms): 183 to 332 s each on 16 vCPUs (AMD EPYC).", "optB88-vdW single point on a slab, with a search for lower electronic states, 2 runs (84 to 89 atoms): 81 to 140 s each on 16 vCPUs (AMD EPYC, Intel Xeon).", "RPBE single point on a slab, with a search for lower electronic states, 2 runs (84 to 89 atoms): 119 to 168 s each on 16 vCPUs (Intel Xeon).", "rev-vdW-DF2 force constants of an adsorbate by finite differences in the DFT code (89 atoms): 1,980 s on 16 vCPUs (Intel Xeon)."]}